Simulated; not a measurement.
{"formula": "NiAl6Si2", "space_group": "P-62m", "property": "orbital make-up of the electronic states", "method": {"name": "r²SCAN, with Löwdin's projections of the states", "program": "our DFT code", "known_error": "In our tests on 61 crystals, our DFT code and VASP agreed within 0.05 eV on a centre and 1 point on a share nine times in ten, but another choice of orbitals often changes a share by 10 to 60% of itself, and typically moves a centre by 0.1 eV, or by 0.3 for an early metal's d and 0.7 for a metal's p."}, "notes": ["Our DFT code projects the states on free atoms' orbitals, made orthogonal by Löwdin's method, and our own script averages over energy, so counts and shares are approximate.", "A shell's centre is the mean energy of the middle 80% of its filled states, over all its element's atoms, and its marks are the means around their 10% and 90% points. Its count includes its share of the bonds, so a formally empty shell has one too.", "Energies are from the Fermi level, and states are counted down to −12 eV, or −17 for Al 3p and Si 3p. A shell may have gaps between its marks, so its centre is a mean and needn't be a level. Weight in a distant band can pull a mark far out, and the centre too.", "Densities of states are of both spins, and are converged to about 5%, except beside narrow peaks and in dips. Those at the Fermi level are averaged over about 0.1 eV, so beside a steep edge they take in its tail.", "The rest of the states lies in shells that aren't named, such as most elements' outer s, or in no orbital, as between the atoms. Most metals' empty p shells aren't projected on, so their neighbours' counts and shares take in part of that weight."], "values": {"filled_shells": {"Ni 3d": {"electrons_per_atom": 8.9, "centre_eV": -3.15, "lower_mark_eV": -4.3, "upper_mark_eV": -2.1}, "Al 3p": {"electrons_per_atom": 2.0, "centre_eV": -5.05, "lower_mark_eV": -10.2, "upper_mark_eV": -1.2}, "Si 3p": {"electrons_per_atom": 3.1, "centre_eV": -4.1, "lower_mark_eV": -8.1, "upper_mark_eV": -1.3}}, "states_at_the_fermi_level_per_eV_per_atom": 0.33, "mean_states_per_eV_per_atom_in_ranges_from_the_fermi_level": {"−1.5 to 0 eV": 0.27, "−0.3 to 0 eV": 0.29, "0 to 0.3 eV": 0.32, "0 to 1.5 eV": 0.38}, "shares_at_the_fermi_level_percent": {"Al 3p": 43, "Si 3p": 11, "Ni 3d": 10, "the rest": 36}, "states_at_the_fermi_level_per_eV_per_atom_of_its_element": {"Ni 3d": 0.29, "Al 3p": 0.21, "Si 3p": 0.17}}, "structure": {"cell": {"a": 6.521, "c": 3.715}, "sites": [["Ni", "1a", 0, 0, 0], ["Al", "3f", 0.3807, 0, 0], ["Al", "3g", 0.7544, 0, 0.5], ["Si", "2d", "1/3", "2/3", 0.5]], "relaxed_in": "r²SCAN", "starting_structure": "a calculated one from the Alexandria database"}, "ground_state": {"method": "r²SCAN", "program": "our DFT code", "energy_above_hull_meV_per_atom": 77, "magnetic_order": "none"}, "notes_on_the_results": {"notes": ["Within 1.5 eV of the Fermi level the density of states, per eV and atom and averaged over about 0.1 eV, is highest (0.46) at +0.90 eV. Within 1.5 eV of the Fermi level it is lowest (0.18) at −0.50 eV."]}, "run_times": {"this_property": ["Our DFT code, r²SCAN single point with density of states (9 atoms, 490 k-points, 2,592-point k-mesh for the density of states): 13 s on 16 vCPUs (AMD EPYC)."]}}